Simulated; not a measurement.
{"material": "amorphous Ba₀.₇Zr₀.₃O₁.₃ on GaN", "family": "amorphous insulators on GaN and silicon carbide", "design": {"channel": "GaN", "host": "Ba", "guest": "Zr", "share": 0.3, "nitrogen": 0}, "what": "one periodic stack of amorphous Ba₀.₇Zr₀.₃O₁.₃ and GaN(0001), with two interfaces", "formula": "Ba30Ga120Zr13H18N120O65", "method": "Quenched from the melt with the learned potential PET-MAD, and partly relaxed in r²SCAN with the channel's inner planes held. The barriers use this stack's line-up, HSE06 edges for the channel, and dielectric-dependent PBE0 edges for the vibrating glass. The channel is two mirrored halves, whose backs are capped with hydrogen and face each other across a gap.", "check_against_measurements": {"summary": "Barriers for holes were compared with 18 photoemission values from three groups, mostly of simple oxides on GaN. A change of insulator within one group's values was 0.63 eV off, against 1.03 eV for predicting no change, but among the metal oxides alone it was hardly better than predicting no change. Barriers for electrons failed the same check (1.6 eV off, no better than no change), and oxynitrides, the interface's own dipole and the other properties are unchecked.", "properties": {"barrier for holes": {"bar": "missed, with an error in a change of 0.63 eV, where 0.5 was allowed and predicting no change gives 1.03", "least_change_taken_as_resolved": "0.65 eV"}}, "failed": {"barrier for electrons": "an error in a change of 1.63 eV, against a bar of 0.50 and 1.60 for predicting no change"}}, "known_limit": "Against 12 measured cases on GaN and SiC, ten of this method's conduction edges were within about 0.8 eV, as often high as low. MgO's was about 3 eV too low, and that of an oxide of Al and Ti 1.5 eV too high. So a change in the barrier for electrons between insulators was no better than predicting none.", "caveats": ["By our own rule, a cell is partly crystallised if its cations' strongest Bragg peak is over half a perfect crystal's. Glassy ones have 0.15 to 0.4 of it, and some lie between.", "The hybrid's gaps of these glasses can miss those of real films by about 2 eV either way. Silica's is 9.9 eV against a measured 8.9 (Afanas'ev and Stesmans, 2000), and MgO's barriers on GaN are 2.3 eV for holes and 0.1 for electrons, against a measured 1.2 and 2.8 (Supardan and colleagues, 2019)."], "quench_ps": 13.8, "partly_crystallised": false, "strongest_bragg_peak_of_the_cations": 0.231, "barriers_ev": {"electrons": 0.914, "holes": 0.814}, "r2scan_gap_at_one_k_point_ev": 2.249, "largest_force_left_ev_angstrom": 0.228, "structure_from_learned_potential": {"lattice_angstrom": [[9.567, 5.524, 0.0], [-9.567, 5.524, 0.0], [0.0, 0.0, 52.859]], "sites_fractional": [["Ga", 0.0031, 0.4985, 0.5318], ["Ga", 0.1655, 0.8345, 0.5304], ["Ga", 0.9994, 0.0111, 0.5231], ["Ga", 0.1453, 0.3152, 0.5266], ["Ga", 0.3297, 0.668, 0.5326], ["Ga", 0.3349, 0.1711, 0.5322], ["Ga", 0.495, 0.4994, 0.5325], ["Ga", 0.6675, 0.848, 0.5321], ["Ga", 0.4973, 0.0016, 0.5316], ["Ga", 0.6721, 0.339, 0.5334], ["Ga", 0.8279, 0.6809, 0.5327], ["Ga", 0.8514, 0.1655, 0.5312], ["N", 0.1655, 0.6676, 0.5188], ["N", 0.3324, 0.0046, 0.5188], ["N", 0.1745, 0.1676, 0.5159], ["N", 0.3218, 0.4932, 0.5208], ["N", 0.4947, 0.8337, 0.5192], ["N", 0.504, 0.3358, 0.5198], ["N", 0.6577, 0.6717, 0.5198], ["N", 0.8296, 0.9988, 0.5156], ["N", 0.675, 0.1694, 0.5221], ["N", 0.8356, 0.5102, 0.5213], ["N", 0.9996, 0.8398, 0.5185], ["N", 0.9938, 0.3367, 0.5157], ["Ga", 0.1668, 0.6661, 0.482], ["Ga", 0.3332, 0.0009, 0.482], ["Ga", 0.1698, 0.1677, 0.4796], ["Ga", 0.333, 0.5005, 0.4825], ["Ga", 0.4991, 0.8332, 0.4823], ["Ga", 0.5009, 0.3338, 0.4825], ["Ga", 0.6655, 0.6676, 0.4826], ["Ga", 0.8306, 0.9995, 0.4797], ["Ga", 0.6682, 0.1675, 0.4831], ["Ga", 0.8337, 0.5013, 0.4831], ["Ga", 0.9998, 0.8319, 0.4812], ["Ga", 0.9983, 0.334, 0.4801], ["N", 0.0, 0.5, 0.4696], ["N", 0.1667, 0.8333, 0.4696], ["N", 0.0, 0.0, 0.4696], ["N", 0.1667, 0.3333, 0.4696], ["N", 0.3333, 0.6667, 0.4696], ["N", 0.3333, 0.1667, 0.4696], ["N", 0.5, 0.5, 0.4696], ["N", 0.6667, 0.8333, 0.4696], ["N", 0.5, 0.0, 0.4696], ["N", 0.6667, 0.3333, 0.4696], ["N", 0.8333, 0.6667, 0.4696], ["N", 0.8333, 0.1667, 0.4696], ["Ga", 0.0, 0.5, 0.4325], ["Ga", 0.1667, 0.8333, 0.4325], ["Ga", 0.0, 0.0, 0.4325], ["Ga", 0.1667, 0.3333, 0.4325], ["Ga", 0.3333, 0.6667, 0.4325], ["Ga", 0.3333, 0.1667, 0.4325], ["Ga", 0.5, 0.5, 0.4325], ["Ga", 0.6667, 0.8333, 0.4325], ["Ga", 0.5, 0.0, 0.4325], ["Ga", 0.6667, 0.3333, 0.4325], ["Ga", 0.8333, 0.6667, 0.4325], ["Ga", 0.8333, 0.1667, 0.4325], ["N", 0.1667, 0.6667, 0.4204], ["N", 0.3333, 1.0, 0.4204], ["N", 0.1667, 0.1667, 0.4204], ["N", 0.3333, 0.5, 0.4204], ["N", 0.5, 0.8333, 0.4204], ["N", 0.5, 0.3333, 0.4204], ["N", 0.6667, 0.6667, 0.4204], ["N", 0.8333, 1.0, 0.4204], ["N", 0.6667, 0.1667, 0.4204], ["N", 0.8333, 0.5, 0.4204], ["N", 0.0, 0.8333, 0.4204], ["N", 1.0, 0.3333, 0.4204], ["Ga", 0.1667, 0.6667, 0.3834], ["Ga", 0.3333, 1.0, 0.3834], ["Ga", 0.1667, 0.1667, 0.3834], ["Ga", 0.3333, 0.5, 0.3834], ["Ga", 0.5, 0.8333, 0.3834], ["Ga", 0.5, 0.3333, 0.3834], ["Ga", 0.6667, 0.6667, 0.3834], ["Ga", 0.8333, 1.0, 0.3834], ["Ga", 0.6667, 0.1667, 0.3834], ["Ga", 0.8333, 0.5, 0.3834], ["Ga", 0.0, 0.8333, 0.3834], ["Ga", 1.0, 0.3333, 0.3834], ["N", 0.0, 0.5, 0.3713], ["N", 0.1667, 0.8333, 0.3713], ["N", 0.0, 0.0, 0.3713], ["N", 0.1667, 0.3333, 0.3713], ["N", 0.3333, 0.6667, 0.3713], ["N", 0.3333, 0.1667, 0.3713], ["N", 0.5, 0.5, 0.3713], ["N", 0.6667, 0.8333, 0.3713], ["N", 0.5, 0.0, 0.3713], ["N", 0.6667, 0.3333, 0.3713], ["N", 0.8333, 0.6667, 0.3713], ["N", 0.8333, 0.1667, 0.3713], ["Ga", 0.0, 0.5, 0.3343], ["Ga", 0.1667, 0.8333, 0.3343], ["Ga", 0.0, 0.0, 0.3343], ["Ga", 0.1667, 0.3333, 0.3343], ["Ga", 0.3333, 0.6667, 0.3343], ["Ga", 0.3333, 0.1667, 0.3343], ["Ga", 0.5, 0.5, 0.3343], ["Ga", 0.6667, 0.8333, 0.3343], ["Ga", 0.5, 0.0, 0.3343], ["Ga", 0.6667, 0.3333, 0.3343], ["Ga", 0.8333, 0.6667, 0.3343], ["Ga", 0.8333, 0.1667, 0.3343], ["N", 0.1667, 0.6667, 0.3222], ["N", 0.3333, 1.0, 0.3222], ["N", 0.1667, 0.1667, 0.3222], ["N", 0.3333, 0.5, 0.3222], ["N", 0.5, 0.8333, 0.3222], ["N", 0.5, 0.3333, 0.3222], ["N", 0.6667, 0.6667, 0.3222], ["N", 0.8333, 1.0, 0.3222], ["N", 0.6667, 0.1667, 0.3222], ["N", 0.8333, 0.5, 0.3222], ["N", 0.0, 0.8333, 0.3222], ["N", 1.0, 0.3333, 0.3222], ["H", 0.3333, 1.0, 0.3029], ["H", 0.1667, 0.1667, 0.3029], ["H", 0.3333, 0.5, 0.3029], ["H", 0.5, 0.8333, 0.3029], ["H", 0.6667, 0.6667, 0.3029], ["H", 0.6667, 0.1667, 0.3029], ["H", 0.8333, 0.5, 0.3029], ["H", 0.0, 0.8333, 0.3029], ["H", 1.0, 0.3333, 0.3029], ["Ga", 0.0003, 0.497, 0.9981], ["Ga", 0.1639, 0.8308, 0.0084], ["Ga", 0.0003, 0.9991, 0.0004], ["Ga", 0.1656, 0.3362, 0.0004], ["Ga", 0.3388, 0.6663, 0.999], ["Ga", 0.3335, 0.1675, 0.0076], ["Ga", 0.4966, 0.497, 0.9982], ["Ga", 0.6705, 0.8352, 0.9994], ["Ga", 0.4978, 0.0012, 0.9971], ["Ga", 0.6762, 0.3346, 0.9979], ["Ga", 0.8374, 0.6649, 0.9993], ["Ga", 0.8316, 0.1654, 0.9996], ["N", 0.1696, 0.6658, 0.0117], ["N", 0.3325, 0.9992, 0.0132], ["N", 0.1663, 0.1668, 0.0128], ["N", 0.3341, 0.4989, 0.0125], ["N", 0.5032, 0.8375, 0.0112], ["N", 0.5043, 0.3332, 0.011], ["N", 0.667, 0.6639, 0.0109], ["N", 0.8345, 0.9993, 0.0124], ["N", 0.6634, 0.1641, 0.0115], ["N", 0.8369, 0.5007, 0.0121], ["N", 0.9997, 0.8347, 0.0137], ["N", 0.9976, 0.3321, 0.0126], ["Ga", 0.1668, 0.6628, 0.0495], ["Ga", 0.3358, 0.0001, 0.0509], ["Ga", 0.1643, 0.1669, 0.05], ["Ga", 0.3338, 0.4998, 0.0489], ["Ga", 0.5009, 0.8343, 0.0482], ["Ga", 0.5041, 0.3368, 0.0492], ["Ga", 0.6667, 0.6666, 0.0483], ["Ga", 0.8325, 0.0001, 0.049], ["Ga", 0.6665, 0.1665, 0.0483], ["Ga", 0.8343, 0.5, 0.0486], ["Ga", 0.9973, 0.8333, 0.0504], ["Ga", 0.9989, 0.333, 0.0489], ["N", 0.0, 0.5, 0.0612], ["N", 0.1667, 0.8333, 0.0612], ["N", 0.0, 0.0, 0.0612], ["N", 0.1667, 0.3333, 0.0612], ["N", 0.3333, 0.6667, 0.0612], ["N", 0.3333, 0.1667, 0.0612], ["N", 0.5, 0.5, 0.0612], ["N", 0.6667, 0.8333, 0.0612], ["N", 0.5, 0.0, 0.0612], ["N", 0.6667, 0.3333, 0.0612], ["N", 0.8333, 0.6667, 0.0612], ["N", 0.8333, 0.1667, 0.0612], ["Ga", 0.0, 0.5, 0.0983], ["Ga", 0.1667, 0.8333, 0.0983], ["Ga", 0.0, 0.0, 0.0983], ["Ga", 0.1667, 0.3333, 0.0983], ["Ga", 0.3333, 0.6667, 0.0983], ["Ga", 0.3333, 0.1667, 0.0983], ["Ga", 0.5, 0.5, 0.0983], ["Ga", 0.6667, 0.8333, 0.0983], ["Ga", 0.5, 0.0, 0.0983], ["Ga", 0.6667, 0.3333, 0.0983], ["Ga", 0.8333, 0.6667, 0.0983], ["Ga", 0.8333, 0.1667, 0.0983], ["N", 0.1667, 0.6667, 0.1104], ["N", 0.3333, 1.0, 0.1104], ["N", 0.1667, 0.1667, 0.1104], ["N", 0.3333, 0.5, 0.1104], ["N", 0.5, 0.8333, 0.1104], ["N", 0.5, 0.3333, 0.1104], ["N", 0.6667, 0.6667, 0.1104], ["N", 0.8333, 1.0, 0.1104], ["N", 0.6667, 0.1667, 0.1104], ["N", 0.8333, 0.5, 0.1104], ["N", 0.0, 0.8333, 0.1104], ["N", 1.0, 0.3333, 0.1104], ["Ga", 0.1667, 0.6667, 0.1474], ["Ga", 0.3333, 1.0, 0.1474], ["Ga", 0.1667, 0.1667, 0.1474], ["Ga", 0.3333, 0.5, 0.1474], ["Ga", 0.5, 0.8333, 0.1474], ["Ga", 0.5, 0.3333, 0.1474], ["Ga", 0.6667, 0.6667, 0.1474], ["Ga", 0.8333, 1.0, 0.1474], ["Ga", 0.6667, 0.1667, 0.1474], ["Ga", 0.8333, 0.5, 0.1474], ["Ga", 0.0, 0.8333, 0.1474], ["Ga", 1.0, 0.3333, 0.1474], ["N", 0.0, 0.5, 0.1595], ["N", 0.1667, 0.8333, 0.1595], ["N", 0.0, 0.0, 0.1595], ["N", 0.1667, 0.3333, 0.1595], ["N", 0.3333, 0.6667, 0.1595], ["N", 0.3333, 0.1667, 0.1595], ["N", 0.5, 0.5, 0.1595], ["N", 0.6667, 0.8333, 0.1595], ["N", 0.5, 0.0, 0.1595], ["N", 0.6667, 0.3333, 0.1595], ["N", 0.8333, 0.6667, 0.1595], ["N", 0.8333, 0.1667, 0.1595], ["Ga", 0.0, 0.5, 0.1965], ["Ga", 0.1667, 0.8333, 0.1965], ["Ga", 0.0, 0.0, 0.1965], ["Ga", 0.1667, 0.3333, 0.1965], ["Ga", 0.3333, 0.6667, 0.1965], ["Ga", 0.3333, 0.1667, 0.1965], ["Ga", 0.5, 0.5, 0.1965], ["Ga", 0.6667, 0.8333, 0.1965], ["Ga", 0.5, 0.0, 0.1965], ["Ga", 0.6667, 0.3333, 0.1965], ["Ga", 0.8333, 0.6667, 0.1965], ["Ga", 0.8333, 0.1667, 0.1965], ["N", 0.1667, 0.6667, 0.2086], ["N", 0.3333, 1.0, 0.2086], ["N", 0.1667, 0.1667, 0.2086], ["N", 0.3333, 0.5, 0.2086], ["N", 0.5, 0.8333, 0.2086], ["N", 0.5, 0.3333, 0.2086], ["N", 0.6667, 0.6667, 0.2086], ["N", 0.8333, 1.0, 0.2086], ["N", 0.6667, 0.1667, 0.2086], ["N", 0.8333, 0.5, 0.2086], ["N", 0.0, 0.8333, 0.2086], ["N", 1.0, 0.3333, 0.2086], ["H", 0.3333, 1.0, 0.2279], ["H", 0.1667, 0.1667, 0.2279], ["H", 0.3333, 0.5, 0.2279], ["H", 0.5, 0.8333, 0.2279], ["H", 0.6667, 0.6667, 0.2279], ["H", 0.6667, 0.1667, 0.2279], ["H", 0.8333, 0.5, 0.2279], ["H", 0.0, 0.8333, 0.2279], ["H", 1.0, 0.3333, 0.2279], ["Zr", 0.0271, 0.8153, 0.6428], ["Zr", 0.5289, 0.6655, 0.9447], ["O", 0.1752, 0.2242, 0.9215], ["Ba", 0.1993, 0.4043, 0.5828], ["O", 0.1175, 0.5393, 0.7279], ["O", 0.6985, 0.9327, 0.5635], ["O", 0.1382, 0.272, 0.6863], ["O", 0.4548, 0.0057, 0.9641], ["O", 0.8927, 0.7562, 0.6728], ["O", 0.9246, 0.5932, 0.6365], ["Zr", 0.1355, 0.902, 0.7626], ["Ba", 0.0431, 0.4526, 0.6499], ["O", 0.1744, 0.9895, 0.6621], ["O", 0.2348, 0.9176, 0.7308], ["Ba", 0.6405, 0.2073, 0.8623], ["O", 0.4056, 0.6895, 0.7438], ["Ba", 0.0513, 0.7009, 0.7033], ["Ba", 0.7577, 0.478, 0.7491], ["O", 0.7447, 0.1079, 0.7155], ["O", 0.5236, 0.4565, 0.6176], ["O", 0.4823, 0.4896, 0.5672], ["O", 0.0105, 0.1807, 0.5529], ["Ba", 0.0094, 0.2705, 0.7277], ["O", 0.3129, 0.1971, 0.5667], ["Ba", 0.2592, 0.1458, 0.7105], ["Ba", 0.7103, 0.5228, 0.6592], ["O", 0.4578, 0.163, 0.8287], ["O", 0.4471, 0.7271, 0.9188], ["O", 0.2963, 0.0325, 0.913], ["Ba", 0.6115, 0.7185, 0.5922], ["O", 0.9329, 0.8925, 0.6227], ["O", 0.6915, 0.3088, 0.9115], ["Ba", 0.0534, 0.9804, 0.581], ["O", 0.0084, 0.1182, 0.8206], ["O", 0.3431, 0.5555, 0.7872], ["Ba", 0.6736, 0.1125, 0.5926], ["O", 0.7036, 0.3455, 0.7919], ["O", 0.5308, 0.0578, 0.7779], ["Ba", 0.9423, 0.0807, 0.6564], ["O", 0.9058, 0.997, 0.9199], ["Ba", 0.1831, 0.9852, 0.836], ["O", 0.0706, 0.0389, 0.7487], ["Ba", 0.807, 0.176, 0.8006], ["O", 0.4791, 0.4829, 0.9635], ["Zr", 0.8583, 0.3909, 0.9363], ["Zr", 0.1225, 0.0382, 0.9056], ["Ba", 0.4731, 0.2647, 0.9377], ["O", 0.9379, 0.7386, 0.7615], ["O", 0.1526, 0.8224, 0.5651], ["Zr", 0.4474, 0.5169, 0.7583], ["O", 0.9992, 0.5538, 0.9157], ["O", 0.6825, 0.8307, 0.9637], ["Ba", 0.9405, 0.5525, 0.8131], ["O", 0.8786, 0.3796, 0.8476], ["O", 0.0153, 0.4988, 0.9642], ["Ba", 0.1775, 0.2441, 0.7869], ["O", 0.8313, 0.7294, 0.566], ["O", 0.1468, 0.3137, 0.9669], ["O", 0.4788, 0.8789, 0.6116], ["O", 0.7181, 0.0414, 0.8456], ["Ba", 0.32, 0.5666, 0.7], ["Ba", 0.9654, 0.2098, 0.8653], ["Ba", 0.6265, 0.0117, 0.9321], ["O", 0.7912, 0.206, 0.6574], ["Zr", 0.9967, 0.1634, 0.9453], ["O", 0.5027, 0.136, 0.6916], ["O", 0.0405, 0.3953, 0.7755], ["O", 0.0968, 0.065, 0.8707], ["Zr", 0.3244, 0.8392, 0.5866], ["O", 0.358, 0.6655, 0.9653], ["Ba", 0.8697, 0.6106, 0.8841], ["O", 0.9536, 0.7411, 0.8414], ["Ba", 0.7946, 0.8599, 0.7469], ["O", 0.221, 0.6847, 0.6739], ["Ba", 0.1998, 0.7959, 0.9398], ["O", 0.8024, 0.4195, 0.6989], ["O", 0.8268, 0.1529, 0.9652], ["Ba", 0.4708, 0.832, 0.8018], ["O", 0.9974, 0.9967, 0.9658], ["Zr", 0.8622, 0.8158, 0.9408], ["O", 0.6889, 0.6675, 0.9241], ["O", 0.3331, 0.6805, 0.5684], ["Ba", 0.4827, 0.9527, 0.7341], ["Ba", 0.3846, 0.9401, 0.6513], ["O", 0.1946, 0.7413, 0.7793], ["O", 0.6246, 0.6001, 0.7389], ["Ba", 0.9195, 0.5885, 0.5872], ["Zr", 0.7081, 0.2179, 0.6898], ["O", 0.4598, 0.0023, 0.5657], ["O", 0.7039, 0.894, 0.7875], ["O", 0.4624, 0.3565, 0.7751], ["O", 0.0085, 0.8256, 0.9167], ["Zr", 0.495, 0.3223, 0.5878], ["O", 0.6661, 0.3424, 0.5695], ["O", 0.9375, 0.274, 0.9214], ["O", 0.2582, 0.0511, 0.7883], ["O", 0.0158, 0.4596, 0.5651], ["Ba", 0.8157, 0.8828, 0.8295], ["Ba", 0.1986, 0.4881, 0.9285], ["Zr", 0.1998, 0.5811, 0.7631], ["O", 0.1847, 0.8254, 0.6162], ["O", 0.115, 0.2844, 0.6256], ["O", 0.6986, 0.3457, 0.9639], ["Zr", 0.494, 0.204, 0.7929], ["Ba", 0.3074, 0.2508, 0.6432], ["O", 0.4579, 0.1781, 0.614], ["O", 0.8937, 0.7029, 0.9668], ["O", 0.2861, 0.3886, 0.7379]]}, "structure_after_r2scan": {"lattice_angstrom": [[9.567, 5.524, 0.0], [-9.567, 5.524, 0.0], [0.0, 0.0, 52.859]], "sites_fractional": [["Ga", 0.0036, 0.4965, 0.5319], ["Ga", 0.1662, 0.8339, 0.5309], ["Ga", 0.0004, 0.0155, 0.5255], ["Ga", 0.1491, 0.3157, 0.5256], ["Ga", 0.3302, 0.6665, 0.5323], ["Ga", 0.3357, 0.1698, 0.5319], ["Ga", 0.4966, 0.4975, 0.5324], ["Ga", 0.6684, 0.846, 0.5321], ["Ga", 0.4979, 0.9997, 0.5316], ["Ga", 0.6729, 0.3377, 0.5332], ["Ga", 0.8303, 0.6798, 0.5331], ["Ga", 0.8509, 0.1637, 0.5307], ["N", 0.1658, 0.6666, 0.5189], ["N", 0.3333, 0.0032, 0.5189], ["N", 0.1764, 0.1671, 0.5156], ["N", 0.324, 0.4932, 0.5205], ["N", 0.4955, 0.8323, 0.5191], ["N", 0.5051, 0.3343, 0.5196], ["N", 0.6597, 0.6702, 0.52], ["N", 0.8294, 0.9973, 0.5154], ["N", 0.6752, 0.1682, 0.5218], ["N", 0.8371, 0.5089, 0.5213], ["N", 0.001, 0.8424, 0.5193], ["N", 0.9953, 0.3348, 0.5157], ["Ga", 0.1667, 0.6662, 0.4822], ["Ga", 0.3332, 0.0007, 0.4822], ["Ga", 0.1693, 0.1666, 0.4797], ["Ga", 0.3335, 0.5007, 0.4824], ["Ga", 0.4995, 0.8332, 0.4823], ["Ga", 0.5008, 0.3334, 0.4825], ["Ga", 0.6659, 0.6677, 0.4828], ["Ga", 0.8313, 0.9993, 0.4799], ["Ga", 0.6682, 0.1672, 0.4831], ["Ga", 0.8339, 0.5014, 0.4833], ["Ga", 0.0, 0.8332, 0.482], ["Ga", 0.9983, 0.3339, 0.4801], ["N", 0.0, 0.5, 0.4696], ["N", 0.1667, 0.8333, 0.4696], ["N", 0.0, 0.0, 0.4696], ["N", 0.1667, 0.3333, 0.4696], ["N", 0.3333, 0.6667, 0.4696], ["N", 0.3333, 0.1667, 0.4696], ["N", 0.5, 0.5, 0.4696], ["N", 0.6667, 0.8333, 0.4696], ["N", 0.5, 0.0, 0.4696], ["N", 0.6667, 0.3333, 0.4696], ["N", 0.8333, 0.6667, 0.4696], ["N", 0.8333, 0.1667, 0.4696], ["Ga", 0.0, 0.5, 0.4325], ["Ga", 0.1667, 0.8333, 0.4325], ["Ga", 0.0, 0.0, 0.4325], ["Ga", 0.1667, 0.3333, 0.4325], ["Ga", 0.3333, 0.6667, 0.4325], ["Ga", 0.3333, 0.1667, 0.4325], ["Ga", 0.5, 0.5, 0.4325], ["Ga", 0.6667, 0.8333, 0.4325], ["Ga", 0.5, 0.0, 0.4325], ["Ga", 0.6667, 0.3333, 0.4325], ["Ga", 0.8333, 0.6667, 0.4325], ["Ga", 0.8333, 0.1667, 0.4325], ["N", 0.1667, 0.6667, 0.4204], ["N", 0.3333, 1.0, 0.4204], ["N", 0.1667, 0.1667, 0.4204], ["N", 0.3333, 0.5, 0.4204], ["N", 0.5, 0.8333, 0.4204], ["N", 0.5, 0.3333, 0.4204], ["N", 0.6667, 0.6667, 0.4204], ["N", 0.8333, 1.0, 0.4204], ["N", 0.6667, 0.1667, 0.4204], ["N", 0.8333, 0.5, 0.4204], ["N", 0.0, 0.8333, 0.4204], ["N", 1.0, 0.3333, 0.4204], ["Ga", 0.1667, 0.6667, 0.3834], ["Ga", 0.3333, 1.0, 0.3834], ["Ga", 0.1667, 0.1667, 0.3834], ["Ga", 0.3333, 0.5, 0.3834], ["Ga", 0.5, 0.8333, 0.3834], ["Ga", 0.5, 0.3333, 0.3834], ["Ga", 0.6667, 0.6667, 0.3834], ["Ga", 0.8333, 1.0, 0.3834], ["Ga", 0.6667, 0.1667, 0.3834], ["Ga", 0.8333, 0.5, 0.3834], ["Ga", 0.0, 0.8333, 0.3834], ["Ga", 1.0, 0.3333, 0.3834], ["N", 0.0, 0.5, 0.3713], ["N", 0.1667, 0.8333, 0.3713], ["N", 0.0, 0.0, 0.3713], ["N", 0.1667, 0.3333, 0.3713], ["N", 0.3333, 0.6667, 0.3713], ["N", 0.3333, 0.1667, 0.3713], ["N", 0.5, 0.5, 0.3713], ["N", 0.6667, 0.8333, 0.3713], ["N", 0.5, 0.0, 0.3713], ["N", 0.6667, 0.3333, 0.3713], ["N", 0.8333, 0.6667, 0.3713], ["N", 0.8333, 0.1667, 0.3713], ["Ga", 0.0, 0.5, 0.3343], ["Ga", 0.1667, 0.8333, 0.3343], ["Ga", 0.0, 0.0, 0.3343], ["Ga", 0.1667, 0.3333, 0.3343], ["Ga", 0.3333, 0.6667, 0.3343], ["Ga", 0.3333, 0.1667, 0.3343], ["Ga", 0.5, 0.5, 0.3343], ["Ga", 0.6667, 0.8333, 0.3343], ["Ga", 0.5, 0.0, 0.3343], ["Ga", 0.6667, 0.3333, 0.3343], ["Ga", 0.8333, 0.6667, 0.3343], ["Ga", 0.8333, 0.1667, 0.3343], ["N", 0.1667, 0.6667, 0.3222], ["N", 0.3333, 1.0, 0.3222], ["N", 0.1667, 0.1667, 0.3222], ["N", 0.3333, 0.5, 0.3222], ["N", 0.5, 0.8333, 0.3222], ["N", 0.5, 0.3333, 0.3222], ["N", 0.6667, 0.6667, 0.3222], ["N", 0.8333, 1.0, 0.3222], ["N", 0.6667, 0.1667, 0.3222], ["N", 0.8333, 0.5, 0.3222], ["N", 0.0, 0.8333, 0.3222], ["N", 1.0, 0.3333, 0.3222], ["H", 0.3333, 1.0, 0.3029], ["H", 0.1667, 0.1667, 0.3029], ["H", 0.3333, 0.5, 0.3029], ["H", 0.5, 0.8333, 0.3029], ["H", 0.6667, 0.6667, 0.3029], ["H", 0.6667, 0.1667, 0.3029], ["H", 0.8333, 0.5, 0.3029], ["H", 0.0, 0.8333, 0.3029], ["H", 1.0, 0.3333, 0.3029], ["Ga", 1.0, 0.4965, 0.9986], ["Ga", 0.1639, 0.83, 0.0078], ["Ga", 0.9996, 0.998, 0.9996], ["Ga", 0.1651, 0.334, 0.9998], ["Ga", 0.3371, 0.6658, 0.9994], ["Ga", 0.3337, 0.1669, 0.0063], ["Ga", 0.4964, 0.4993, 0.9975], ["Ga", 0.671, 0.8357, 0.9998], ["Ga", 0.4989, 0.9996, 0.9975], ["Ga", 0.6751, 0.3321, 0.9964], ["Ga", 0.8335, 0.662, 0.999], ["Ga", 0.8324, 0.1633, 0.0007], ["N", 0.1687, 0.665, 0.0122], ["N", 0.3325, 0.9989, 0.0131], ["N", 0.166, 0.1652, 0.0125], ["N", 0.3328, 0.4974, 0.0123], ["N", 0.5029, 0.8359, 0.0116], ["N", 0.5045, 0.334, 0.0101], ["N", 0.6657, 0.6637, 0.0111], ["N", 0.8357, 0.9975, 0.013], ["N", 0.6642, 0.1646, 0.0115], ["N", 0.8343, 0.4977, 0.0117], ["N", 0.9981, 0.8321, 0.0129], ["N", 0.9989, 0.3317, 0.0126], ["Ga", 0.1668, 0.6632, 0.0496], ["Ga", 0.3356, 0.0003, 0.0505], ["Ga", 0.1645, 0.1668, 0.0496], ["Ga", 0.3336, 0.4995, 0.0487], ["Ga", 0.501, 0.8341, 0.0484], ["Ga", 0.5041, 0.3368, 0.0486], ["Ga", 0.6663, 0.6664, 0.0482], ["Ga", 0.8329, 0.9996, 0.0492], ["Ga", 0.6665, 0.1669, 0.0482], ["Ga", 0.8334, 0.4993, 0.0483], ["Ga", 0.997, 0.8331, 0.0498], ["Ga", 0.9995, 0.333, 0.0489], ["N", 0.0, 0.5, 0.0612], ["N", 0.1667, 0.8333, 0.0612], ["N", 0.0, 0.0, 0.0612], ["N", 0.1667, 0.3333, 0.0612], ["N", 0.3333, 0.6667, 0.0612], ["N", 0.3333, 0.1667, 0.0612], ["N", 0.5, 0.5, 0.0612], ["N", 0.6667, 0.8333, 0.0612], ["N", 0.5, 0.0, 0.0612], ["N", 0.6667, 0.3333, 0.0612], ["N", 0.8333, 0.6667, 0.0612], ["N", 0.8333, 0.1667, 0.0612], ["Ga", 0.0, 0.5, 0.0983], ["Ga", 0.1667, 0.8333, 0.0983], ["Ga", 0.0, 0.0, 0.0983], ["Ga", 0.1667, 0.3333, 0.0983], ["Ga", 0.3333, 0.6667, 0.0983], ["Ga", 0.3333, 0.1667, 0.0983], ["Ga", 0.5, 0.5, 0.0983], ["Ga", 0.6667, 0.8333, 0.0983], ["Ga", 0.5, 0.0, 0.0983], ["Ga", 0.6667, 0.3333, 0.0983], ["Ga", 0.8333, 0.6667, 0.0983], ["Ga", 0.8333, 0.1667, 0.0983], ["N", 0.1667, 0.6667, 0.1104], ["N", 0.3333, 1.0, 0.1104], ["N", 0.1667, 0.1667, 0.1104], ["N", 0.3333, 0.5, 0.1104], ["N", 0.5, 0.8333, 0.1104], ["N", 0.5, 0.3333, 0.1104], ["N", 0.6667, 0.6667, 0.1104], ["N", 0.8333, 1.0, 0.1104], ["N", 0.6667, 0.1667, 0.1104], ["N", 0.8333, 0.5, 0.1104], ["N", 0.0, 0.8333, 0.1104], ["N", 1.0, 0.3333, 0.1104], ["Ga", 0.1667, 0.6667, 0.1474], ["Ga", 0.3333, 1.0, 0.1474], ["Ga", 0.1667, 0.1667, 0.1474], ["Ga", 0.3333, 0.5, 0.1474], ["Ga", 0.5, 0.8333, 0.1474], ["Ga", 0.5, 0.3333, 0.1474], ["Ga", 0.6667, 0.6667, 0.1474], ["Ga", 0.8333, 1.0, 0.1474], ["Ga", 0.6667, 0.1667, 0.1474], ["Ga", 0.8333, 0.5, 0.1474], ["Ga", 0.0, 0.8333, 0.1474], ["Ga", 1.0, 0.3333, 0.1474], ["N", 0.0, 0.5, 0.1595], ["N", 0.1667, 0.8333, 0.1595], ["N", 0.0, 0.0, 0.1595], ["N", 0.1667, 0.3333, 0.1595], ["N", 0.3333, 0.6667, 0.1595], ["N", 0.3333, 0.1667, 0.1595], ["N", 0.5, 0.5, 0.1595], ["N", 0.6667, 0.8333, 0.1595], ["N", 0.5, 0.0, 0.1595], ["N", 0.6667, 0.3333, 0.1595], ["N", 0.8333, 0.6667, 0.1595], ["N", 0.8333, 0.1667, 0.1595], ["Ga", 0.0, 0.5, 0.1965], ["Ga", 0.1667, 0.8333, 0.1965], ["Ga", 0.0, 0.0, 0.1965], ["Ga", 0.1667, 0.3333, 0.1965], ["Ga", 0.3333, 0.6667, 0.1965], ["Ga", 0.3333, 0.1667, 0.1965], ["Ga", 0.5, 0.5, 0.1965], ["Ga", 0.6667, 0.8333, 0.1965], ["Ga", 0.5, 0.0, 0.1965], ["Ga", 0.6667, 0.3333, 0.1965], ["Ga", 0.8333, 0.6667, 0.1965], ["Ga", 0.8333, 0.1667, 0.1965], ["N", 0.1667, 0.6667, 0.2086], ["N", 0.3333, 1.0, 0.2086], ["N", 0.1667, 0.1667, 0.2086], ["N", 0.3333, 0.5, 0.2086], ["N", 0.5, 0.8333, 0.2086], ["N", 0.5, 0.3333, 0.2086], ["N", 0.6667, 0.6667, 0.2086], ["N", 0.8333, 1.0, 0.2086], ["N", 0.6667, 0.1667, 0.2086], ["N", 0.8333, 0.5, 0.2086], ["N", 0.0, 0.8333, 0.2086], ["N", 1.0, 0.3333, 0.2086], ["H", 0.3333, 1.0, 0.2279], ["H", 0.1667, 0.1667, 0.2279], ["H", 0.3333, 0.5, 0.2279], ["H", 0.5, 0.8333, 0.2279], ["H", 0.6667, 0.6667, 0.2279], ["H", 0.6667, 0.1667, 0.2279], ["H", 0.8333, 0.5, 0.2279], ["H", 0.0, 0.8333, 0.2279], ["H", 1.0, 0.3333, 0.2279], ["Zr", 0.043, 0.799, 0.6446], ["Zr", 0.5259, 0.6851, 0.9448], ["O", 0.155, 0.2332, 0.9163], ["Ba", 0.1994, 0.3929, 0.5821], ["O", 0.1583, 0.5211, 0.7258], ["O", 0.7007, 0.9239, 0.5638], ["O", 0.1589, 0.282, 0.6813], ["O", 0.4578, 0.0018, 0.9647], ["O", 0.9185, 0.7416, 0.6759], ["O", 0.9358, 0.5775, 0.6379], ["Zr", 0.1814, 0.8817, 0.7631], ["Ba", 0.0555, 0.4338, 0.6497], ["O", 0.1942, 0.9775, 0.6628], ["O", 0.2787, 0.8986, 0.7308], ["Ba", 0.6989, 0.2407, 0.86], ["O", 0.4471, 0.6627, 0.7404], ["Ba", 0.0816, 0.6819, 0.7045], ["Ba", 0.7953, 0.4518, 0.7488], ["O", 0.7805, 0.0902, 0.7121], ["O", 0.5245, 0.4447, 0.6178], ["O", 0.4818, 0.4828, 0.5669], ["O", 0.0102, 0.169, 0.5519], ["Ba", 0.0462, 0.2537, 0.7253], ["O", 0.3131, 0.1911, 0.5666], ["Ba", 0.2928, 0.1159, 0.7097], ["Ba", 0.7303, 0.513, 0.6633], ["O", 0.5021, 0.1742, 0.8281], ["O", 0.4491, 0.7603, 0.9197], ["O", 0.3054, 0.0607, 0.9121], ["Ba", 0.6125, 0.7086, 0.5925], ["O", 0.9412, 0.8694, 0.625], ["O", 0.7253, 0.3826, 0.9076], ["Ba", 0.0585, 0.9755, 0.5834], ["O", 0.0704, 0.1291, 0.8204], ["O", 0.3867, 0.5251, 0.783], ["Ba", 0.676, 0.1058, 0.5932], ["O", 0.748, 0.3295, 0.7924], ["O", 0.5758, 0.0408, 0.7778], ["Ba", 0.9548, 0.0643, 0.6563], ["O", 0.8997, 0.9967, 0.9205], ["Ba", 0.2331, 0.0063, 0.8377], ["O", 0.1117, 0.0125, 0.7487], ["Ba", 0.8516, 0.1594, 0.7974], ["O", 0.4813, 0.4976, 0.9628], ["Zr", 0.8704, 0.4236, 0.9355], ["Zr", 0.1184, 0.0393, 0.9059], ["Ba", 0.4974, 0.3161, 0.9322], ["O", 0.9851, 0.7136, 0.7615], ["O", 0.157, 0.8201, 0.5654], ["Zr", 0.4878, 0.4909, 0.753], ["O", 0.0343, 0.574, 0.9159], ["O", 0.6823, 0.8367, 0.9643], ["Ba", 0.9924, 0.5646, 0.8104], ["O", 0.9414, 0.4295, 0.8509], ["O", 0.0158, 0.5019, 0.9649], ["Ba", 0.2233, 0.2272, 0.7842], ["O", 0.834, 0.722, 0.5666], ["O", 0.1491, 0.3081, 0.9661], ["O", 0.4847, 0.8663, 0.6109], ["O", 0.7908, 0.0865, 0.8443], ["Ba", 0.3484, 0.5471, 0.6956], ["Ba", 0.0293, 0.2454, 0.862], ["Ba", 0.6402, 0.0404, 0.9328], ["O", 0.7977, 0.1821, 0.6545], ["Zr", 0.9896, 0.1627, 0.9451], ["O", 0.5283, 0.1172, 0.6923], ["O", 0.0852, 0.3732, 0.7719], ["O", 0.0805, 0.0331, 0.8706], ["Zr", 0.3281, 0.8319, 0.5866], ["O", 0.351, 0.6674, 0.9656], ["Ba", 0.9239, 0.6215, 0.8796], ["O", 0.0141, 0.7611, 0.8359], ["Ba", 0.8399, 0.8346, 0.7492], ["O", 0.2402, 0.6685, 0.6717], ["Ba", 0.2396, 0.8206, 0.9371], ["O", 0.8363, 0.4008, 0.6968], ["O", 0.827, 0.1366, 0.967], ["Ba", 0.5108, 0.8077, 0.8006], ["O", 0.0002, 0.9944, 0.965], ["Zr", 0.858, 0.8124, 0.9401], ["O", 0.6764, 0.6773, 0.9235], ["O", 0.3325, 0.6731, 0.5679], ["Ba", 0.5235, 0.9307, 0.7338], ["Ba", 0.3995, 0.9253, 0.6514], ["O", 0.2466, 0.7218, 0.7775], ["O", 0.6721, 0.5801, 0.7361], ["Ba", 0.9225, 0.5825, 0.5886], ["Zr", 0.7323, 0.1984, 0.6884], ["O", 0.463, 0.9957, 0.5657], ["O", 0.7486, 0.8804, 0.7893], ["O", 0.5111, 0.3316, 0.7694], ["O", 0.014, 0.8307, 0.9176], ["Zr", 0.496, 0.3141, 0.5878], ["O", 0.667, 0.338, 0.5691], ["O", 0.9175, 0.2781, 0.9244], ["O", 0.3034, 0.0315, 0.7885], ["O", 0.0139, 0.4521, 0.5649], ["Ba", 0.8723, 0.8969, 0.8342], ["Ba", 0.1996, 0.4882, 0.9292], ["Zr", 0.2452, 0.5596, 0.7606], ["O", 0.1926, 0.8113, 0.6168], ["O", 0.1169, 0.2492, 0.6223], ["O", 0.695, 0.3372, 0.9619], ["Zr", 0.5385, 0.1897, 0.7918], ["Ba", 0.3158, 0.2406, 0.6432], ["O", 0.4647, 0.1658, 0.6126], ["O", 0.8654, 0.6826, 0.9655], ["O", 0.3306, 0.3618, 0.7317]]}, "definitions": "The barrier for holes is the channel's valence edge less the insulator's, and that for electrons is the insulator's conduction edge less the channel's. By our own rule, the glass's valence edge passes over one filled level for every 20 anions, which in oxides usually puts it 0.2 to 0.7 eV under the highest, and with nitrogen can put it further. Its conduction edge passes over up to as many empty levels that are spread over fewer than ten atoms.", "run_times": ["r²SCAN and HSE06 on the channel's crystal (4 atoms): 11 s on 16 vCPUs (Intel Xeon).", "melt, quench and vibrations of the glass with PET-MAD, 6 runs (92 atoms): 1,248 to 2,220 s each on 4 vCPUs (AMD EPYC, Intel Xeon).", "r²SCAN relaxation of the glass in the DFT code, 6 runs (92 atoms): 288 to 543 s each on 16 vCPUs (AMD EPYC, Intel Xeon).", "levels of the glass in the DFT code, once with HSE06 and twice with dielectric-dependent PBE0, 6 runs (92 atoms): 293 to 688 s each on 16 vCPUs (AMD EPYC, Intel Xeon).", "melt and quench of the insulator on the channel with PET-MAD, 10 runs (276 atoms): 887 to 1,829 s each on 16 vCPUs (AMD EPYC, Intel Xeon).", "r²SCAN relaxation of the stack in the DFT code, 10 runs (366 atoms): 358 to 1,946 s each on 16 vCPUs (AMD EPYC, Intel Xeon)."]}